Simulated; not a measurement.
{"material": "amorphous Si₇₂Ge₂₈ oxide", "family": "silicate glasses and oxynitrides", "design": {"base": "Si", "second": "Ge", "second_percent": 28, "third": null, "third_percent": 0, "fourth": null, "fourth_percent": 0, "nitrogen": 0}, "nominal_atomic_percent": {"Ge": 9.33, "O": 66.67, "Si": 24.0}, "method": "One cell of this glass, which learned potentials quenched from the melt and DFT then relaxed. One cell's values scatter about the glass's. Springs kept the hot anions from pairing. So fast a quench leaves more disorder than a real glass has, and the composition may really crystallise or unmix. VASP then calculated the cells in r²SCAN+rVV10 at one k-point, without spin. A cell counts as relaxed if no force is over 0.15 eV/Å. A learned potential proposes how the ions follow a strain or a field, and directions in which it slides are pinned. That can leave one cell's modulus a fifth too high. The moduli are Voigt's averages, an upper bound. Neighbours are counted within 1.32 times the cation's usual distance to its three nearest anions, and their means are over the cations. The mean bond length averages each kind of bond's median. The formation energy is from the elements' crystals and molecules, whose runs had their own cutoff and k-meshes, with no correction. The electrons' responses are plain r²SCAN's. The spectrum is of independent electrons on a finer mesh, with the empty bands raised by HSE06's shift. Tauc's line is fitted where α is 30,000 to 100,000 per cm, and no gap is given where it ends well below the cells' lowest transitions. The index is at 633 nm, from ε∞ in a finite field, with that spectrum's dispersion.", "check_against_measurements": {"summary": "Against measurements on dense films and bulk glasses of oxides and oxynitrides, this method's mean error, and its root-mean-square error in a change, were: density 1% low and 5% (45 cases); Young's modulus 18% low and 21% (29 cases); index 1% high and 3% (34 cases); dielectric constant κ 3% low and 37% (76 cases); Tauc gap 13% low and 23% (31 cases, and 1 with no value). Over amorphous materials of all sorts, they were 1% high and 2% for 50 bond lengths, and 1% high and 13% for 53 coordination numbers. No formation energy or thermal conductivity was compared.", "properties": {"density": {"bar": "met", "least_change_taken_as_resolved": "12%"}, "Young's modulus": {"bar": "missed, with an error in a change of 21% (23% among films), against a bar of 11% and 64% for predicting no change", "least_change_taken_as_resolved": "26%"}, "refractive index": {"bar": "missed, with an error in a change of 4.1% among films, against a bar of 3.5% and 19% for predicting no change", "least_change_taken_as_resolved": "7%"}, "dielectric constant κ": {"bar": "missed, with an error in a change of 37% (45% among films), against a bar of 15% and 90% for predicting no change", "least_change_taken_as_resolved": "57%"}, "Tauc gap": {"bar": "missed, with an error in a change of 23%, against a bar of 9% and 39% for predicting no change", "least_change_taken_as_resolved": "26%"}, "mean bond length": {"bar": "missed, with an error in a change of 2.7% among films, against a bar of 2% and 22% for predicting no change", "least_change_taken_as_resolved": "4%"}, "mean coordination number": {"bar": "missed, with an error in a change of 13% (15% among films), against a bar of 10% and 69% for predicting no change", "least_change_taken_as_resolved": "17%"}}}, "atoms_in_the_cell": {"Ge": 9, "O": 66, "Si": 24}, "density_g_per_cm3": 2.602, "youngs_modulus_gpa": 69.354, "mean_coordination": 4.03, "mean_bond_length_angstrom": 1.656, "formation_energy_ev_per_atom": -2.622, "static_dielectric_constant": 4.177, "refractive_index": 1.499, "tauc_gap_ev": 6.056, "bulk_modulus_gpa": 38.604, "shear_modulus_gpa": 28.884, "electronic_dielectric_constant": 2.22, "hse06_gap_between_levels_at_gamma_ev": 5.422, "failures": [], "structure_from_the_learned_potential": {"cubic_cell_side_angstrom": 11.536, "positions_angstrom": {"Ge": [[8.5, 3.051, 3.703], [3.371, 6.1, 10.914], [8.965, 3.133, 9.354], [8.784, 8.286, 7.043], [9.282, 5.385, 1.947], [8.128, 0.226, 10.482], [9.595, 7.818, 0.085], [9.981, 3.318, 6.455], [0.632, 6.477, 1.16]], "O": [[9.729, 6.104, 3.449], [10.423, 8.57, 7.59], [3.272, 2.891, 1.154], [4.486, 7.043, 0.342], [7.678, 8.778, 3.148], [4.155, 6.679, 3.065], [9.822, 11.372, 10.312], [7.283, 4.206, 4.269], [9.366, 4.964, 6.708], [4.868, 5.007, 4.824], [8.426, 3.953, 2.005], [1.288, 2.916, 2.847], [6.67, 4.896, 6.743], [8.979, 11.015, 2.75], [3.684, 0.891, 5.941], [1.206, 3.637, 11.086], [8.094, 9.9, 7.195], [7.6, 0.259, 0.602], [0.33, 6.968, 9.102], [5.435, 2.75, 5.66], [11.053, 5.032, 1.14], [1.974, 8.534, 4.53], [3.685, 2.23, 3.694], [2.29, 0.612, 1.999], [7.137, 10.641, 9.524], [0.813, 7.167, 2.723], [7.991, 6.945, 7.843], [2.818, 8.528, 1.842], [3.74, 4.422, 10.619], [0.163, 3.479, 6.13], [9.51, 8.032, 9.919], [1.642, 4.98, 7.797], [1.805, 7.5, 7.032], [3.11, 0.139, 8.368], [8.883, 2.463, 5.42], [2.919, 6.772, 9.375], [0.132, 9.576, 9.751], [8.881, 7.694, 5.415], [9.902, 2.51, 8.027], [10.123, 3.807, 10.501], [3.754, 9.905, 6.488], [0.881, 9.941, 2.649], [10.228, 8.683, 3.443], [5.722, 9.416, 4.794], [0.767, 0.556, 9.601], [6.358, 11.054, 2.808], [7.921, 1.888, 9.966], [7.68, 1.72, 2.937], [2.965, 1.907, 10.259], [9.182, 9.214, 0.994], [4.469, 7.399, 5.725], [1.652, 2.372, 8.028], [5.852, 8.883, 7.514], [11.342, 7.651, 0.235], [2.11, 5.904, 0.58], [2.405, 6.029, 4.95], [11.435, 7.049, 5.248], [8.701, 6.464, 0.71], [5.354, 8.78, 2.136], [2.805, 3.372, 5.943], [5.668, 11.429, 7.494], [10.311, 3.173, 3.516], [8.01, 4.527, 8.945], [11.389, 0.722, 2.847], [0.362, 11.106, 0.421], [10.936, 2.426, 1.05]], "Si": [[9.06, 9.42, 2.612], [6.693, 10.244, 7.983], [1.558, 3.571, 6.957], [4.22, 7.708, 1.825], [1.637, 8.583, 2.947], [6.239, 9.513, 3.267], [4.952, 8.874, 6.13], [8.008, 5.35, 7.532], [11.324, 2.321, 2.646], [2.67, 2.139, 2.458], [0.857, 11.365, 1.935], [10.92, 8.296, 9.1], [2.799, 3.209, 11.182], [6.138, 4.192, 5.388], [11.401, 11.038, 10.419], [3.981, 6.296, 4.632], [4.067, 11.38, 7.092], [3.902, 2.351, 5.303], [10.093, 7.368, 4.405], [1.683, 6.513, 8.317], [1.484, 7.273, 5.46], [7.663, 0.304, 2.23], [2.123, 1.226, 9.045], [11.233, 3.652, 0.081]]}}, "structure_relaxed_by_dft": {"cubic_cell_side_angstrom": 11.5, "positions_angstrom": {"Ge": [[8.475, 3.052, 3.683], [3.384, 6.083, 10.862], [8.931, 3.118, 9.325], [8.76, 8.274, 7.014], [9.249, 5.357, 1.916], [8.086, 0.219, 10.459], [9.566, 7.811, 0.078], [9.954, 3.295, 6.428], [0.645, 6.456, 1.149]], "O": [[9.686, 6.083, 3.421], [10.403, 8.568, 7.549], [3.284, 2.906, 1.149], [4.494, 7.031, 0.328], [7.661, 8.747, 3.137], [4.111, 6.64, 3.039], [9.779, 11.337, 10.274], [7.283, 4.221, 4.267], [9.341, 4.944, 6.688], [4.85, 4.968, 4.782], [8.385, 3.925, 1.971], [1.302, 2.939, 2.848], [6.642, 4.906, 6.724], [8.952, 10.997, 2.762], [3.677, 0.872, 5.909], [1.222, 3.621, 11.032], [8.056, 9.882, 7.16], [7.558, 0.248, 0.613], [0.313, 6.938, 9.07], [5.442, 2.734, 5.656], [11.023, 5.012, 1.12], [1.978, 8.498, 4.514], [3.699, 2.225, 3.681], [2.278, 0.632, 1.989], [7.1, 10.595, 9.5], [0.807, 7.139, 2.72], [7.979, 6.935, 7.83], [2.798, 8.498, 1.814], [3.75, 4.408, 10.553], [0.172, 3.459, 6.1], [9.474, 8.033, 9.875], [1.636, 4.962, 7.774], [1.798, 7.483, 7.008], [3.077, 0.116, 8.336], [8.863, 2.435, 5.389], [2.909, 6.769, 9.336], [0.141, 9.553, 9.728], [8.833, 7.665, 5.389], [9.865, 2.484, 8.0], [10.097, 3.791, 10.464], [3.726, 9.844, 6.471], [0.884, 9.926, 2.663], [10.206, 8.658, 3.432], [5.72, 9.37, 4.807], [0.758, 0.571, 9.598], [6.33, 11.018, 2.825], [7.874, 1.88, 9.94], [7.631, 1.725, 2.94], [2.984, 1.883, 10.229], [9.16, 9.212, 0.988], [4.447, 7.346, 5.702], [1.651, 2.366, 8.014], [5.823, 8.832, 7.513], [11.314, 7.643, 0.237], [2.124, 5.879, 0.57], [2.378, 5.984, 4.933], [11.388, 7.016, 5.234], [8.666, 6.452, 0.692], [5.33, 8.747, 2.152], [2.817, 3.356, 5.933], [5.633, 11.379, 7.467], [10.286, 3.213, 3.502], [7.973, 4.514, 8.924], [11.357, 0.744, 2.884], [0.325, 11.077, 0.447], [10.923, 2.413, 1.054]], "Si": [[9.038, 9.403, 2.607], [6.66, 10.202, 7.961], [1.561, 3.556, 6.936], [4.202, 7.68, 1.808], [1.628, 8.557, 2.933], [6.22, 9.475, 3.276], [4.931, 8.816, 6.124], [7.986, 5.342, 7.516], [11.304, 2.341, 2.656], [2.678, 2.154, 2.447], [0.843, 11.348, 1.948], [10.889, 8.283, 9.063], [2.819, 3.2, 11.134], [6.127, 4.185, 5.373], [11.357, 11.009, 10.401], [3.952, 6.251, 4.605], [4.034, 11.323, 7.065], [3.909, 2.337, 5.289], [10.052, 7.337, 4.385], [1.672, 6.496, 8.288], [1.472, 7.241, 5.44], [7.627, 0.308, 2.24], [2.116, 1.217, 9.026], [11.216, 3.632, 0.072]]}}, "run_times": ["melt and quench on the learned potential PET-MAD-S 1.6 (with VASP's single points, to correct its pressure), 6 runs (99 to 102 atoms): 7,422 to 16,449 s each on 4 vCPUs (AMD EPYC, Intel Xeon).", "r²SCAN+rVV10 relaxation in VASP, 6 runs (99 to 102 atoms): 571 to 1,143 s each on 16 vCPUs (AMD EPYC, Intel Xeon).", "r²SCAN response to a field in VASP, 4 runs (99 to 102 atoms): 835 to 2,663 s each on 16 vCPUs (AMD EPYC, Intel Xeon).", "r²SCAN response to a field in VASP (again, by damped steps, as the Born charges had missed their sum rule), 2 runs (99 atoms): 1,159 to 2,741 s each on 16 vCPUs (Intel Xeon).", "r²SCAN+rVV10 force constants in VASP, 4 runs (99 to 102 atoms): 839 to 1,893 s each on 16 vCPUs (AMD EPYC, Intel Xeon).", "r²SCAN+rVV10 elastic constants in VASP, 6 runs (99 to 102 atoms): 1,676 to 4,188 s each on 16 vCPUs (AMD EPYC, Intel Xeon).", "HSE06 levels in VASP, 4 runs (99 to 102 atoms): 164 to 266 s each on 16 vCPUs (AMD EPYC).", "r²SCAN optical spectrum in VASP, 4 runs (99 to 102 atoms): 563 to 1,052 s each on 16 vCPUs (AMD EPYC)."]}